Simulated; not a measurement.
{"formula": "Ca2AlSbO6", "space_group": "P2_1/c", "property": "band gap under pressure", "method": {"name": "r²SCAN, from cells of slightly less and more volume with the shape and atoms relaxed, at 0 K", "program": "dft", "known_error": "In our tests of r²SCAN on nine mostly stiff crystals without moments, the gap's dE/d ln V was on average 1.0 eV from the measured one and its dE/dP 7 meV per GPa, though a soft crystal's error per GPa can be many times that."}, "notes": ["The slopes leave out spin–orbit coupling, which can change them.", "The remaining notes are on the crystal's structure and ground state.", "The gap in r²SCAN is typically 20 to 30% too narrow, by our tests."], "structure": {"cell": {"a": 5.354, "b": 5.417, "c": 9.285, "beta": 125.07}, "sites": [["Ca", "4e", 0.2407, 0.0394, 0.7493], ["Al", "2a", 0, 0, 0], ["Sb", "2d", 0.5, 0, 0.5], ["O", "4e", 0.1662, 0.2148, 0.4601], ["O", "4e", 0.2464, 0.7075, 0.4603], ["O", "4e", 0.322, 0.0185, 0.2457]], "relaxed_in": "r²SCAN", "starting_structure": "a calculated one from the Alexandria database"}, "values": {"gap_slope_with_pressure_meV_per_GPa": 61.7, "gap_slope_with_log_volume_eV": -11.3, "least_direct_gap_slope_with_log_volume_eV": -11.7, "hydrostatic_bulk_modulus_GPa": 183}, "ground_state": {"method": "r²SCAN", "program": "dft", "energy_above_hull_meV_per_atom": 0, "band_gap_eV": 4.13, "band_gap_with_spin_orbit_eV": 4.13, "magnetic_order": "none"}, "notes_on_the_results": {"notes": ["With 2% less and more volume (steps of 0.02 in ln V), and the shape and atoms relaxed, the pressure changes by +3.81 and −3.50 GPa, which is a bulk modulus of 183 GPa. Each 1% of volume changes a by 0.33%, b by 0.34% and c by 0.33%, and the angles too.", "The r²SCAN gap changes by +228 meV when squeezed and by −223 meV when stretched, so dE/d ln V is −11.29 eV and dE/dP is 61.7 meV per GPa.", "The least direct gap changes by +238 meV when squeezed and by −231 meV when stretched, so its dE/d ln V is −11.74 eV and its dE/dP is 64.2 meV per GPa."]}, "run_times": {"this_property": ["r²SCAN relaxation in a fixed cell, 9 runs (20 atoms, 200 k-points): from 16 s (2 steps) to 31 s (4 steps) on 16 vCPUs (AMD EPYC), summing to 3.5 min.", "r²SCAN single point with band energies, 3 runs (20 atoms): from 11 s (36 k-points, bands at 54 k-points) to 12 s (48 k-points, bands at 54 k-points) on 16 vCPUs (AMD EPYC), summing to 34 s.", "Together these used 66 vCPU-minutes."]}}